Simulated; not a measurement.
{"series": "A metal's adatom takes a ligand from the terrace and desorbs (the metal and its face: Co on Co(0001); the element that it takes: Cl; its other ligands, which are O atoms: 0; the atoms of that element on the cell's terrace: 6)", "what_changes": "the atoms of that element that it already has", "about": "These values are gathered from the members' own records, and the series may have further members that aren't given here. A pair of members is compared in the methods that have both. The methods disagree on it if two put it in opposite orders, each by more than any stated margin, and it's otherwise too close to tell if one is within that margin. Signs are counted likewise. A percentage is null where the mean size is within the margin. Agreement between methods doesn't show that they're right.", "quantities": [{"quantity": "the barrier to the ligand's uptake, from the lowest earlier minimum, in eV", "methods_and_checks": ["Plane-wave PAW DFT on slabs in the DFT code, with no zero-point terms. A learned potential proposed the structures, r²SCAN+rVV10 converged them, and any other method is a single point on those. This sort of step hasn't been checked against measurements. In a related check of 14 measured bonds of H, O, Cl and I atoms to metals, r²SCAN+rVV10 overbound by a mean 12% (28% in the four with a halogen), where RPBE erred by 5%. The methods' agreement is therefore also counted without them. Each member's path starts from just one arrangement. So a difference of several tenths of an eV, or as much as a barrier itself, may only reflect the side from which the ligand comes, or a missed path."], "members": [{"member": "1", "note": "Its own record lists a doubt. Its path ends 0.19 eV above the lowest adsorbed product found.", "r²SCAN+rVV10": 0.05, "rev-vdW-DF2": 0.09, "RPBE": 0.1}, {"member": "2", "note": "Its own record lists a doubt. One of its adsorbed product's ligands still sits in a hollow of the terrace. Its path ends 0.33 eV above the lowest adsorbed product found.", "r²SCAN+rVV10": 0.05, "rev-vdW-DF2": 0.22, "RPBE": 0.16}], "agreement": {"margin": 0.03, "rev-vdW-DF2 against r²SCAN+rVV10": {"on_each_member's_sign": {"agree": 2, "disagree": 0}, "on_each_pair's_order": {"agree": 0, "disagree": 0, "too_close_to_tell": 1}, "mean_difference": 0.105, "mean_absolute_difference_as_percent_of_the_mean_size": 210.0, "mean_absolute_difference_in_changes_between_members_as_percent_of_their_mean_size": null}, "RPBE against r²SCAN+rVV10": {"on_each_member's_sign": {"agree": 2, "disagree": 0}, "on_each_pair's_order": {"agree": 0, "disagree": 0, "too_close_to_tell": 1}, "mean_difference": 0.08, "mean_absolute_difference_as_percent_of_the_mean_size": 160.0, "mean_absolute_difference_in_changes_between_members_as_percent_of_their_mean_size": null}}}, {"quantity": "the reaction energy of the ligand's uptake, to the lowest adsorbed product found, in eV", "methods_and_checks": ["Plane-wave PAW DFT on slabs in the DFT code, with no zero-point terms. A learned potential proposed the structures, r²SCAN+rVV10 converged them, and any other method is a single point on those. This sort of step hasn't been checked against measurements. In a related check of 14 measured bonds of H, O, Cl and I atoms to metals, r²SCAN+rVV10 overbound by a mean 12% (28% in the four with a halogen), where RPBE erred by 5%. The methods' agreement is therefore also counted without them."], "members": [{"member": "1", "note": "Its own record lists a doubt.", "r²SCAN+rVV10": -0.14, "rev-vdW-DF2": -0.5, "RPBE": -0.21}, {"member": "2", "note": "Its own record lists a doubt. One of its adsorbed product's ligands still sits in a hollow of the terrace.", "r²SCAN+rVV10": -0.49, "rev-vdW-DF2": -0.67, "RPBE": -0.67}], "agreement": {"margin": 0.03, "rev-vdW-DF2 against r²SCAN+rVV10": {"on_each_member's_sign": {"agree": 2, "disagree": 0}, "on_each_pair's_order": {"agree": 1, "disagree": 0}, "mean_difference": -0.27, "mean_absolute_difference_as_percent_of_the_mean_size": 85.7, "mean_absolute_difference_in_changes_between_members_as_percent_of_their_mean_size": 51.4}, "RPBE against r²SCAN+rVV10": {"on_each_member's_sign": {"agree": 2, "disagree": 0}, "on_each_pair's_order": {"agree": 1, "disagree": 0}, "mean_difference": -0.125, "mean_absolute_difference_as_percent_of_the_mean_size": 39.7, "mean_absolute_difference_in_changes_between_members_as_percent_of_their_mean_size": 31.4}}}, {"quantity": "the desorption energy of the lowest adsorbed product found, in eV", "methods_and_checks": ["Plane-wave PAW DFT on slabs in the DFT code, with no zero-point terms. A learned potential proposed the structures, r²SCAN+rVV10 converged them, and any other method is a single point on those. This sort of step hasn't been checked against measurements. In a related check of 14 measured bonds of H, O, Cl and I atoms to metals, r²SCAN+rVV10 overbound by a mean 12% (28% in the four with a halogen), where RPBE erred by 5%. The methods' agreement is therefore also counted without them."], "members": [{"member": "1", "note": "Its own record lists a doubt.", "r²SCAN+rVV10": 2.5, "rev-vdW-DF2": 2.6, "RPBE": 0.91}, {"member": "2", "note": "Its own record lists a doubt. One of its adsorbed product's ligands still sits in a hollow of the terrace.", "r²SCAN+rVV10": 2.81, "rev-vdW-DF2": 2.31, "RPBE": 0.4}], "agreement": {"margin": 0.03, "all methods but RPBE": {"on_each_member's_sign": {"agree": 2, "disagree": 0}, "on_each_pair's_order": {"agree": 0, "disagree": 1}}, "all methods": {"on_each_member's_sign": {"agree": 2, "disagree": 0}, "on_each_pair's_order": {"agree": 0, "disagree": 1}}, "rev-vdW-DF2 against r²SCAN+rVV10": {"on_each_member's_sign": {"agree": 2, "disagree": 0}, "on_each_pair's_order": {"agree": 0, "disagree": 1}, "mean_difference": -0.2, "mean_absolute_difference_as_percent_of_the_mean_size": 11.3, "mean_absolute_difference_in_changes_between_members_as_percent_of_their_mean_size": 193.5}, "RPBE against r²SCAN+rVV10": {"on_each_member's_sign": {"agree": 2, "disagree": 0}, "on_each_pair's_order": {"agree": 0, "disagree": 1}, "mean_difference": -2.0, "mean_absolute_difference_as_percent_of_the_mean_size": 75.3, "mean_absolute_difference_in_changes_between_members_as_percent_of_their_mean_size": 264.5}}}, {"quantity": "the reaction energy, to the product in the gas, in eV", "methods_and_checks": ["Plane-wave PAW DFT on slabs in the DFT code, with no zero-point terms. A learned potential proposed the structures, r²SCAN+rVV10 converged them, and any other method is a single point on those. This sort of step hasn't been checked against measurements. In a related check of 14 measured bonds of H, O, Cl and I atoms to metals, r²SCAN+rVV10 overbound by a mean 12% (28% in the four with a halogen), where RPBE erred by 5%. The methods' agreement is therefore also counted without them."], "members": [{"member": "1", "note": "Its own record lists a doubt.", "r²SCAN+rVV10": 2.36, "rev-vdW-DF2": 2.11, "RPBE": 0.7}, {"member": "2", "note": "Its own record lists a doubt. One of its adsorbed product's ligands still sits in a hollow of the terrace.", "r²SCAN+rVV10": 2.32, "rev-vdW-DF2": 1.64, "RPBE": -0.27}], "agreement": {"margin": 0.03, "all methods but RPBE": {"on_each_member's_sign": {"agree": 2, "disagree": 0}, "on_each_pair's_order": {"agree": 1, "disagree": 0}}, "all methods": {"on_each_member's_sign": {"agree": 1, "disagree": 1}, "on_each_pair's_order": {"agree": 1, "disagree": 0}}, "rev-vdW-DF2 against r²SCAN+rVV10": {"on_each_member's_sign": {"agree": 2, "disagree": 0}, "on_each_pair's_order": {"agree": 1, "disagree": 0}, "mean_difference": -0.465, "mean_absolute_difference_as_percent_of_the_mean_size": 19.9, "mean_absolute_difference_in_changes_between_members_as_percent_of_their_mean_size": 1075.0}, "RPBE against r²SCAN+rVV10": {"on_each_member's_sign": {"agree": 1, "disagree": 1}, "on_each_pair's_order": {"agree": 1, "disagree": 0}, "mean_difference": -2.12, "mean_absolute_difference_as_percent_of_the_mean_size": 90.8, "mean_absolute_difference_in_changes_between_members_as_percent_of_their_mean_size": 2325.0}}}]}